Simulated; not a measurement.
{"formula": "Li2CdSiS4", "space_group": "Pmn2_1", "property": "point defect", "of": {"defect": "interstitial H"}, "method": {"name": "r²SCAN supercell at one k-point, searched from several starting structures in PBEsol, corrected for its size, and set against HSE06's band edges", "program": "VASP 6.6.1, with our DFT code for the band edges and the permittivity, and pydefect 0.10.1 for the correction", "known_error": "Hydrogen's levels were 0.07 eV from measured ones on average in eight semiconductors, though in wide gaps it came out deep where a shallow state is also seen; formation energies were 0.5 eV off for Schottky and Frenkel pairs, nearly all in halides, and a like calculation of neutral oxygen vacancies was 0.8 eV off."}, "notes": ["Charges from +1 to −1 were calculated, in a supercell of 64 atoms whose images lie 12.0 Å apart. There, at one mean-value k-point, away from Γ, VASP relaxed eleven defect structures with PBEsol, and then, with r²SCAN, the best at each charge that the defect held. A relaxation stops, often at its first step in the second functional, once it is predicted to gain under 4 meV more in the first or 8 meV in the second, and that gain is counted. One that runs out of steps may have up to 50 meV left. The size correction (after Kumagai and Oba) uses a static permittivity of 6.3 to 8.1 by axis.", "Only its likeliest places were calculated, so a lower one may have been missed. Only the nearest neighbours are listed, so longer bonds may be left out. HSE06 often makes so wide a gap too narrow, by a few tenths of an eV or, in the widest, by over 2 eV, so levels may lie further from one edge or both than is given, and one just inside the true gap may be missed. The edges' error also passes into the formation energies of charged states, and of those with a shallow or localised carrier.", "The remaining notes are on the crystal's structure and ground state.", "The gap in r²SCAN is typically 20 to 30% too narrow, by our tests."], "caution": "Some of these results are doubtful; see the notes after them.", "structure": {"cell": {"a": 7.662, "b": 6.801, "c": 6.342}, "sites": [["Li", "4b", 0.2457, 0.1702, 0], ["Cd", "2a", 0, 0.3554, 0.4998], ["Si", "2a", 0, 0.6756, 1.0006], ["S", "2a", 0, 0.3761, 0.903], ["S", "2a", 0, 0.6947, 0.3361], ["S", "4b", 0.223, 0.8282, 0.8825]], "relaxed_in": "r²SCAN", "starting_structure": "a calculated one from the Open Quantum Materials Database"}, "values": {"host_band_gap_eV": 3.87, "stable_charges": [1, -1], "transition_levels": [{"charges": "+1/-1", "above_valence_band_eV": 2.55, "below_conduction_band_eV": 1.32}], "formation_energy_with_fermi_level_at_valence_band_top_eV": {"+1": -0.35, "-1": 4.75}, "formation_energy_with_fermi_level_in_mid_gap_eV": 1.58, "growth_for_these_energies": {"favours_the_defect": "most", "chemical_potentials_from_elements_at_0_K_eV": {"H": -0.71}, "in_equilibrium_with": ["H₂ gas at 1000 K and 1 bar"]}}, "ground_state": {"method": "r²SCAN", "program": "our DFT code", "energy_above_hull_meV_per_atom": 0, "magnetic_order": "none"}, "notes_on_the_results": {"notes": ["Aligned by the mean electrostatic potential, HSE06's valence-band top lies 0.46 eV below r²SCAN's, and its conduction-band bottom 0.17 eV above r²SCAN's, whose gap is 3.23 eV with the supercell's settings. Unless it is said below, a deep level stays put while those edges move, so its depth changes by that edge's shift.", "The level (+1/−1) takes more than one electron at once (negative U), and there the charge 0 lies 0.63 eV higher with its electron self-trapped (and its self-interaction taken out).", "At a charge of +1, it has 1 S at 1.37 Å. At a charge of −1, it has 1 Si at 1.54 Å.", "These further numbers aren't settled. The distortion that traps the electron costs 1.33 eV, so that its light would peak at 1.85 eV.", "With the Fermi level at the valence-band top, the formation energy is 2.82 eV at a charge of 0. By these runs that charge is never stable.", "H₂ is taken as no richer than at 1000 K and 1 bar, and all else is at 0 K. Steam and hydrogen's other gaseous compounds are counted only as solids at 0 K, so in a crystal that hydrogen reduces easily the true formation energy is higher. With the Fermi level less than 0.35 eV above the valence-band top its energy is below zero, so it would form until it had pushed the Fermi level back."]}, "run_times": {"this_property": ["Our DFT code, r²SCAN single point (16 atoms, 36 k-points): 9 s on 4 vCPUs (AMD EPYC 9R45).", "Our DFT code, HSE06 single point with band energies (16 atoms, 3×3×3 k-mesh, bands at 2 k-points): 56 s on 16 vCPUs (AMD EPYC).", "Our DFT code, r²SCAN single point with band energies (16 atoms, 64 k-points, bands at 4 k-points): 23 s on 4 vCPUs (AMD EPYC).", "Our DFT code, r²SCAN DFPT Γ-point phonons, permittivity and Born charges with their ground state (16 atoms, 36 k-points, further k-points of its own for the field's response): 6 s on one H100 GPU.", "pydefect, finite-size charge corrections, 18 runs: 1 to 3 s each on 4 vCPUs (AMD EPYC), summing to 34 s.", "Its runs, timed or not, include those on the perfect crystal, and any on an element, but not those behind its hull of competing phases."]}}